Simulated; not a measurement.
{"material": "La₀.₅Y₀.₅ScO₃/SrGeO₃ on SrTiO₃(001)", "family": "junctions of perovskite oxides", "design": {"substrate": "SrTiO3", "face": "001", "first": "La0.5Y0.5ScO3", "second": "SrGeO3"}, "junction": "La₀.₅Y₀.₅ScO₃/SrGeO₃ on SrTiO₃(001)", "structure": "perovskite", "substrate": "SrTiO₃", "face": "(001)", "method": {"program": "dft", "version": "0.2.0 for most permittivities and relaxations of superlattices", "settings": "PAW at 520 eV. Each layer is relaxed in r²SCAN as a strained bulk crystal. Its band edges are those of a dielectric-dependent hybrid, which is PBE0 with its share of exact exchange set once to the inverse of the layer's electronic permittivity in r²SCAN. r²SCAN adds the shifts from a finer k-mesh and from spin–orbit coupling. The potentials at the atoms of an r²SCAN superlattice line up the two layers, whose middles are held while the interfaces relax, and the barriers are the mean of its two interfaces'."}, "check_against_measurements": {"summary": "The barrier for holes was compared with five measured junctions (Schafranek et al., 2011; Treske et al., 2015; Baniecki et al., 2017; Kim et al., 2019; Hoffmann et al., 2026), which are too few for a verdict. Two of the five are photoemission values that their authors think 0.3 and 0.4 eV too small, and two more junctions were left out since laboratories disagree. Its mean error was 0.58 eV in a value, more than the measured values' mean size of 0.34 eV, and 0.43 eV in a change between two junctions, which beats predicting no change (0.73 eV) only through one of the five. Two barriers calculated as 1.1 eV were measured as 0.16 and 0.30 eV, and one calculated as −0.54 eV as 0.15 eV. HSE06, which hadn't been chosen beforehand, did better on the same five, with 0.37 eV in a value and 0.16 eV in a change. The barrier for electrons did worse than predicting no change, with a mean error of 1.2 eV on six junctions, whose values were derived from valence offsets and gaps, or from tunnelling fits that their authors call underestimates (Kim et al., 2017 and 2019; Cho et al., 2021). Alloys and the gaps are unchecked.", "properties": {"barrier for holes": {"bar": "missed, with too few cases, an error in a change of 0.43 eV, against a bar of 0.35 and 0.73 for predicting no change, and an error in a value of 0.58 eV, against a bar of 0.17", "least_change_taken_as_resolved": "0.75 eV"}}, "failed": {"barrier for electrons": "an error in a change of 0.83 eV, against a bar of 0.13 and 0.27 for predicting no change"}}, "warnings": "An alloy is one small ordered cell, the interfaces are undoped, and the atoms don't vibrate. Whether a layer could be grown, or would relax its strain, separate or take another structure, is untested. Each bulk layer keeps a centre of inversion, so a ferroelectric is calculated unpolarised. The superlattice's free planes can polarise. In five junctions with a titanate, barring their moves in the plane changed the r²SCAN line-up by up to 0.05 eV. Relaxed in the DFT code's r²SCAN, eleven alloys' lattice constants lay from 0.1% below to 0.8% above the interpolated ones, so an alloy's strains can be out by that much. Two B cations in equal amounts are in rock-salt order, whose gap may be far from a random alloy's. The layers share an AO plane at one interface and a BO₂ plane at the other, and the barriers are the mean of the two. Those planes leave no charge even where the cations' valences differ, so any electron gas is left out.", "definitions": "The barrier for electrons is the second layer's conduction edge less the first's, and that for holes is the first's valence edge less the second's. Of the four methods, the last is the result, and the only one that the check against measurements speaks of. The substrate only sets the lattice in the plane. Strain is positive under tension, against a lattice that in an alloy is interpolated linearly between calculated ones.", "barriers_from_the_first_layer_into_the_second_eV": {"r²SCAN": {"electrons": -3.666, "holes": -0.062}, "HSE06": {"electrons": -4.166, "holes": 0.064}, "dielectric-dependent hybrid": {"electrons": -4.197, "holes": 0.034}, "that hybrid with spin–orbit coupling": {"electrons": -4.2, "holes": 0.04}}, "calculated_alignment": "between straddling and staggered, as one barrier is under 0.1 eV", "layers": [{"material": "La₀.₅Y₀.₅ScO₃", "is_an_ordered_model_of_an_alloy": true, "strains_along_the_cell_vectors_in_the_plane_percent": [-2.28, -2.28], "principal_strains_in_the_plane_percent": [-2.28, -2.28], "strain_along_the_growth_percent": 2.45, "mean_bonds_A": {"Sc–O": 2.086}, "mean_B_O_B_angles_degrees": {"in the plane": 143.7, "across the plane": 145.1}, "electronic_permittivity_r2scan": 4.5, "share_of_exact_exchange": 0.222, "orbitals_of_the_edges_r2scan": {"valence": {"O 2p": 0.953, "La 5p": 0.012, "La 5d": 0.013, "Y 4d": 0.013}, "conduction": {"O 2p": 0.041, "Sc 3d": 0.682, "La 5d": 0.116, "La 4f": 0.143, "Y 4d": 0.017}}, "gap_eV": {"r²SCAN": 4.606, "HSE06": 5.904, "dielectric-dependent hybrid": 6.369, "that hybrid with spin–orbit coupling": 6.366}, "structure_before_relaxing_A": {"symbols": ["O", "O", "O", "O", "O", "O", "O", "O", "O", "O", "O", "O", "Sc", "Sc", "Sc", "Sc", "La", "Y", "La", "Y"], "cell": [[5.524, 0.0, 0.0], [0.0, 5.524, 0.0], [0.0, 0.0, 8.106505]], "positions": [[1.2429, 1.5191, -0.202651], [4.0049, 1.2429, 0.202651], [1.5191, 4.2811, -0.202651], [4.2811, 4.0049, 0.202651], [0.276216, 0.0, 2.026626], [2.485784, 2.762, 2.026626], [1.2429, 1.5191, 4.255904], [4.0049, 1.2429, 3.850601], [1.5191, 4.2811, 4.255904], [4.2811, 4.0049, 3.850601], [-0.276216, 0.0, 6.079879], [3.038216, 2.762, 6.079879], [0.0, 0.0, 0.0], [2.762, 2.762, 0.0], [0.0, 0.0, 4.053253], [2.762, 2.762, 4.053253], [2.762, 0.0, 2.026626], [0.0, 2.762, 2.026626], [2.762, 0.0, 6.079879], [0.0, 2.762, 6.079879]]}, "structure_after_relaxing_A": {"symbols": ["O", "O", "O", "O", "O", "O", "O", "O", "O", "O", "O", "O", "Sc", "Sc", "Sc", "Sc", "La", "Y", "La", "Y"], "cell": [[5.524, 0.0, 0.0], [0.0, 5.524, 0.0], [0.0, 0.0, 8.191244]], "positions": [[1.080465, 1.686307, 7.646331], [3.872689, 1.1142, 0.448988], [1.651311, 4.4098, 7.742255], [4.443535, 3.837693, 0.544913], [0.519172, 0.286099, 2.047811], [2.080439, 2.890393, 2.047811], [1.080465, 1.686307, 4.640535], [3.872689, 1.1142, 3.646633], [1.651311, 4.4098, 4.54461], [4.443535, 3.837693, 3.550709], [5.004828, -0.286099, 6.143433], [3.443561, 2.633607, 6.143433], [0.0, -0.0, -0.0], [2.762, 2.762, -0.0], [0.0, -0.0, 4.095622], [2.762, 2.762, 4.095622], [2.821153, -0.246519, 2.047811], [-0.108766, 2.486985, 2.047811], [2.702847, 0.246519, 6.143433], [0.108766, 3.037015, 6.143433]]}}, {"material": "SrGeO₃", "is_an_ordered_model_of_an_alloy": false, "strains_along_the_cell_vectors_in_the_plane_percent": [2.71, 2.71], "principal_strains_in_the_plane_percent": [2.71, 2.71], "strain_along_the_growth_percent": -1.91, "mean_bonds_A": {"Ge–O": 1.927}, "mean_B_O_B_angles_degrees": {"in the plane": 174.7, "across the plane": 171.5}, "electronic_permittivity_r2scan": 4.57, "share_of_exact_exchange": 0.219, "orbitals_of_the_edges_r2scan": {"valence": {"O 2p": 0.999}, "conduction": {"O 2s": 0.176, "O 2p": 0.274, "Ge 4s": 0.545}}, "gap_eV": {"r²SCAN": 0.878, "HSE06": 1.802, "dielectric-dependent hybrid": 2.205, "that hybrid with spin–orbit coupling": 2.206}, "structure_before_relaxing_A": {"symbols": ["O", "O", "O", "O", "O", "O", "O", "O", "O", "O", "O", "O", "Ge", "Ge", "Ge", "Ge", "Sr", "Sr", "Sr", "Sr"], "cell": [[5.524, 0.0, 0.0], [0.0, 5.524, 0.0], [0.0, 0.0, 7.484738]], "positions": [[1.2429, 1.5191, -0.18711], [4.0049, 1.2429, 0.18711], [1.5191, 4.2811, -0.18711], [4.2811, 4.0049, 0.18711], [0.276213, 0.0, 1.871184], [2.485787, 2.762, 1.871184], [1.2429, 1.5191, 3.929479], [4.0049, 1.2429, 3.555259], [1.5191, 4.2811, 3.929479], [4.2811, 4.0049, 3.555259], [-0.276213, 0.0, 5.613553], [3.038213, 2.762, 5.613553], [0.0, 0.0, 0.0], [2.762, 2.762, 0.0], [0.0, 0.0, 3.742369], [2.762, 2.762, 3.742369], [2.762, 0.0, 1.871184], [0.0, 2.762, 1.871184], [2.762, 0.0, 5.613553], [0.0, 2.762, 5.613553]]}, "structure_after_relaxing_A": {"symbols": ["O", "O", "O", "O", "O", "O", "O", "O", "O", "O", "O", "O", "Ge", "Ge", "Ge", "Ge", "Sr", "Sr", "Sr", "Sr"], "cell": [[5.524, 0.0, 0.0], [0.0, 5.524, 0.0], [0.0, 0.0, 7.460785]], "positions": [[1.381008, 1.380993, 7.370577], [4.143008, 1.381007, 0.090207], [1.380992, 4.142993, 7.370577], [4.142992, 4.143007, 0.090207], [0.1378, -4e-06, 1.865196], [2.6242, 2.761996, 1.865196], [1.381008, 1.380993, 3.8206], [4.143008, 1.381007, 3.640185], [1.380992, 4.142993, 3.8206], [4.142992, 4.143007, 3.640185], [5.3862, 4e-06, 5.595589], [2.8998, 2.762004, 5.595589], [0.0, -0.0, -0.0], [2.762, 2.762, -0.0], [0.0, -0.0, 3.730392], [2.762, 2.762, 3.730392], [2.754228, 5e-06, 1.865196], [0.007772, 2.762005, 1.865196], [2.769772, -5e-06, 5.595589], [-0.007772, 2.761995, 5.595589]]}}], "superlattice": {"thicknesses_A": {"La₀.₅Y₀.₅ScO₃": 22.5, "SrGeO₃": 24.2}, "atoms_held": [1, 3, 6, 8, 11, 14, 17, 20, 23, 26, 29, 31, 34, 36, 39, 42, 45, 48, 51, 53, 56, 59, 63, 66, 70, 73, 76, 79, 82, 85, 89, 92, 95, 98, 102, 105, 108, 111, 115, 118], "structure_before_relaxing_A": {"symbols": ["O", "O", "O", "O", "O", "O", "O", "O", "O", "O", "O", "O", "O", "O", "O", "O", "O", "O", "O", "O", "O", "O", "O", "O", "O", "O", "O", "O", "O", "O", "O", "O", "O", "Sc", "Sc", "Sc", "Sc", "Sc", "Sc", "Sc", "Sc", "Sc", "Sc", "Sc", "La", "La", "La", "Y", "Y", "Y", "La", "La", "Y", "Y", "Y", "O", "O", "O", "O", "O", "O", "O", "O", "O", "O", "O", "O", "O", "O", "O", "O", "O", "O", "O", "O", "O", "O", "O", "O", "O", "O", "O", "O", "O", "O", "O", "O", "O", "O", "O", "O", "O", "O", "O", "Ge", "Ge", "Ge", "Ge", "Ge", "Ge", "Ge", "Ge", "Ge", "Ge", "Ge", "Ge", "Ge", "Sr", "Sr", "Sr", "Sr", "Sr", "Sr", "Sr", "Sr", "Sr", "Sr", "Sr", "Sr", "Sr"], "cell": [[5.524, 0.0, 0.0], [0.0, 5.524, 0.0], [0.0, 0.0, 46.773472]], "positions": [[1.080465, 1.686307, 46.228559], [1.080465, 1.686307, 7.646331], [1.080465, 1.686307, 15.837575], [3.872689, 1.1142, 8.640232], [3.872689, 1.1142, 16.831476], [1.651311, 4.4098, 46.324483], [1.651311, 4.4098, 7.742255], [1.651311, 4.4098, 15.933499], [4.443535, 3.837693, 8.736157], [4.443535, 3.837693, 16.927401], [0.519172, 0.286099, 2.047811], [0.519172, 0.286099, 10.239055], [0.519172, 0.286099, 18.430299], [2.080439, 2.890393, 2.047811], [2.080439, 2.890393, 10.239055], [2.080439, 2.890393, 18.430299], [1.080465, 1.686307, 4.640535], [1.080465, 1.686307, 12.831779], [1.080465, 1.686307, 21.023023], [3.872689, 1.1142, 3.646633], [3.872689, 1.1142, 11.837877], [3.872689, 1.1142, 20.029121], [1.651311, 4.4098, 4.54461], [1.651311, 4.4098, 12.735854], [1.651311, 4.4098, 20.927098], [4.443535, 3.837693, 3.550709], [4.443535, 3.837693, 11.741953], [4.443535, 3.837693, 19.933197], [5.004828, 5.237901, 6.143433], [5.004828, 5.237901, 14.334677], [3.443561, 2.633607, 6.143433], [3.443561, 2.633607, 14.334677], [3.443561, 2.633607, 22.525921], [0.0, 0.0, 0.0], [0.0, 0.0, 8.191244], [0.0, 0.0, 16.382488], [2.762, 2.762, 8.191244], [2.762, 2.762, 16.382488], [0.0, 0.0, 4.095622], [0.0, 0.0, 12.286866], [0.0, 0.0, 20.47811], [2.762, 2.762, 4.095622], [2.762, 2.762, 12.286866], [2.762, 2.762, 20.47811], [2.821153, 5.277481, 2.047811], [2.821153, 5.277481, 10.239055], [2.821153, 5.277481, 18.430299], [5.415234, 2.486985, 2.047811], [5.415234, 2.486985, 10.239055], [5.415234, 2.486985, 18.430299], [2.702847, 0.246519, 6.143433], [2.702847, 0.246519, 14.334677], [0.108766, 3.037015, 6.143433], [0.108766, 3.037015, 14.334677], [0.108766, 3.037015, 22.525921], [1.381008, 1.380993, 24.300909], [1.381008, 1.380993, 31.761694], [1.381008, 1.380993, 39.222479], [4.143008, 1.381007, 24.481324], [4.143008, 1.381007, 31.942109], [4.143008, 1.381007, 39.402894], [4.143008, 1.381007, 0.090207], [1.380992, 4.142993, 24.300909], [1.380992, 4.142993, 31.761694], [1.380992, 4.142993, 39.222479], [4.142992, 4.143007, 24.481324], [4.142992, 4.143007, 31.942109], [4.142992, 4.143007, 39.402894], [4.142992, 4.143007, 0.090207], [0.1378, 5.523996, 26.256313], [0.1378, 5.523996, 33.717098], [0.1378, 5.523996, 41.177883], [2.6242, 2.761996, 26.256313], [2.6242, 2.761996, 33.717098], [2.6242, 2.761996, 41.177883], [1.381008, 1.380993, 28.211717], [1.381008, 1.380993, 35.672502], [1.381008, 1.380993, 43.133287], [4.143008, 1.381007, 28.031302], [4.143008, 1.381007, 35.492087], [4.143008, 1.381007, 42.952872], [1.380992, 4.142993, 28.211717], [1.380992, 4.142993, 35.672502], [1.380992, 4.142993, 43.133287], [4.142992, 4.143007, 28.031302], [4.142992, 4.143007, 35.492087], [4.142992, 4.143007, 42.952872], [5.3862, 4e-06, 22.525921], [5.3862, 4e-06, 29.986706], [5.3862, 4e-06, 37.447491], [5.3862, 4e-06, 44.908276], [2.8998, 2.762004, 29.986706], [2.8998, 2.762004, 37.447491], [2.8998, 2.762004, 44.908276], [0.0, 0.0, 24.391117], [0.0, 0.0, 31.851902], [0.0, 0.0, 39.312687], [2.762, 2.762, 24.391117], [2.762, 2.762, 31.851902], [2.762, 2.762, 39.312687], [2.762, 2.762, 0.0], [0.0, 0.0, 28.121509], [0.0, 0.0, 35.582294], [0.0, 0.0, 43.043079], [2.762, 2.762, 28.121509], [2.762, 2.762, 35.582294], [2.762, 2.762, 43.043079], [2.754228, 5e-06, 26.256313], [2.754228, 5e-06, 33.717098], [2.754228, 5e-06, 41.177883], [0.007772, 2.762005, 26.256313], [0.007772, 2.762005, 33.717098], [0.007772, 2.762005, 41.177883], [2.769772, 5.523995, 22.525921], [2.769772, 5.523995, 29.986706], [2.769772, 5.523995, 37.447491], [2.769772, 5.523995, 44.908276], [5.516228, 2.761995, 29.986706], [5.516228, 2.761995, 37.447491], [5.516228, 2.761995, 44.908276]]}, "structure_after_relaxing_A": {"symbols": ["O", "O", "O", "O", "O", "O", "O", "O", "O", "O", "O", "O", "O", "O", "O", "O", "O", "O", "O", "O", "O", "O", "O", "O", "O", "O", "O", "O", "O", "O", "O", "O", "O", "Sc", "Sc", "Sc", "Sc", "Sc", "Sc", "Sc", "Sc", "Sc", "Sc", "Sc", "La", "La", "La", "Y", "Y", "Y", "La", "La", "Y", "Y", "Y", "O", "O", "O", "O", "O", "O", "O", "O", "O", "O", "O", "O", "O", "O", "O", "O", "O", "O", "O", "O", "O", "O", "O", "O", "O", "O", "O", "O", "O", "O", "O", "O", "O", "O", "O", "O", "O", "O", "O", "Ge", "Ge", "Ge", "Ge", "Ge", "Ge", "Ge", "Ge", "Ge", "Ge", "Ge", "Ge", "Ge", "Sr", "Sr", "Sr", "Sr", "Sr", "Sr", "Sr", "Sr", "Sr", "Sr", "Sr", "Sr", "Sr"], "cell": [[5.524, 0.0, 0.0], [0.0, 5.524, 0.0], [0.0, 0.0, 46.773472]], "positions": [[1.268136, 1.618281, 46.683943], [1.080465, 1.686307, 7.646331], [1.082837, 1.678198, 15.824603], [3.872689, 1.1142, 8.640232], [3.855713, 1.1058, 16.827374], [1.618752, 4.256315, 46.720164], [1.651311, 4.4098, 7.742255], [1.641349, 4.406745, 15.931347], [4.443535, 3.837693, 8.736157], [4.435672, 3.839256, 16.966218], [0.404296, 0.272383, 2.104019], [0.519172, 0.286099, 10.239055], [0.501662, 0.296767, 18.43712], [2.208994, 2.81359, 2.045086], [2.080439, 2.890393, 10.239055], [2.070419, 2.886161, 18.425529], [1.072148, 1.704997, 4.625243], [1.080465, 1.686307, 12.831779], [1.01399, 1.722743, 20.972535], [3.804191, 1.051306, 3.744091], [3.872689, 1.1142, 11.837877], [3.858844, 1.139262, 20.023979], [1.677005, 4.433249, 4.483884], [1.651311, 4.4098, 12.735854], [1.569637, 4.368954, 20.876401], [4.483258, 3.801946, 3.527451], [4.443535, 3.837693, 11.741953], [4.402112, 3.857144, 20.014745], [5.008872, 5.225837, 6.151177], [5.004828, 5.237901, 14.334677], [3.444627, 2.645487, 6.147233], [3.443561, 2.633607, 14.334677], [3.332195, 2.712248, 22.555513], [0.031435, -0.01762, 0.074436], [0.0, 0.0, 8.191244], [-0.007639, 0.00565, 16.388184], [2.762, 2.762, 8.191244], [2.755564, 2.761873, 16.388934], [-0.026957, 0.000937, 4.125426], [0.0, 0.0, 12.286866], [-0.004459, 0.020744, 20.466288], [2.801031, 2.770175, 4.112892], [2.762, 2.762, 12.286866], [2.704873, 2.756012, 20.462714], [2.767555, 5.34345, 2.057798], [2.821153, 5.277481, 10.239055], [2.807872, 5.284272, 18.44242], [5.470341, 2.519499, 1.980153], [5.415234, 2.486985, 10.239055], [5.396421, 2.503233, 18.492814], [2.695913, 0.249876, 6.134801], [2.702847, 0.246519, 14.334677], [0.113047, 3.028959, 6.150529], [0.108766, 3.037015, 14.334677], [0.13494, 3.05945, 22.482909], [1.060715, 1.47559, 24.089505], [1.381008, 1.380993, 31.761694], [1.379907, 1.380201, 39.206955], [3.912693, 1.279746, 24.632749], [4.143008, 1.381007, 31.942109], [4.148181, 1.386676, 39.404713], [3.922814, 1.327375, 0.42706], [1.566156, 4.077386, 24.106448], [1.380992, 4.142993, 31.761694], [1.376673, 4.148218, 39.20875], [4.321715, 4.063509, 24.650279], [4.142992, 4.143007, 31.942109], [4.143308, 4.153814, 39.405873], [4.2305, 3.883451, 0.47022], [0.217364, 5.568421, 26.221628], [0.1378, 5.523996, 33.717098], [0.164981, 5.532708, 41.179664], [2.562941, 2.787064, 26.244321], [2.6242, 2.761996, 33.717098], [2.5962, 2.765756, 41.167248], [1.397625, 1.372987, 28.2331], [1.381008, 1.380993, 35.672502], [1.388804, 1.404203, 43.158477], [4.154528, 1.383139, 28.006984], [4.143008, 1.381007, 35.492087], [4.140579, 1.405977, 42.906117], [1.368593, 4.142773, 28.22537], [1.380992, 4.142993, 35.672502], [1.402338, 4.149006, 43.156711], [4.14616, 4.152457, 28.006246], [4.142992, 4.143007, 35.492087], [4.133878, 4.149287, 42.89773], [5.142668, -0.204527, 22.581203], [5.374559, 0.003388, 29.982901], [5.3862, 4e-06, 37.447491], [5.324919, -0.010387, 44.83839], [2.914603, 2.768289, 29.976459], [2.8998, 2.762004, 37.447491], [3.011221, 2.761507, 44.949014], [-0.173388, 0.137385, 24.365455], [0.0, 0.0, 31.851902], [0.001446, 0.005903, 39.309015], [2.931647, 2.875811, 24.355757], [2.762, 2.762, 31.851902], [2.758656, 2.767506, 39.317546], [2.701583, 2.752296, 0.122426], [-0.000117, -0.002921, 28.1114], [0.0, 0.0, 35.582294], [-0.02708, 0.019532, 43.026916], [2.771852, 2.752006, 28.107252], [2.762, 2.762, 35.582294], [2.780604, 2.78477, 43.056499], [2.709228, -0.03496, 26.314656], [2.754228, 5e-06, 33.717098], [2.747368, 0.012403, 41.166684], [0.071044, 2.746454, 26.287682], [0.007772, 2.762005, 33.717098], [0.013118, 2.773562, 41.166061], [2.659288, 5.725687, 22.495665], [2.770458, 5.520296, 29.996894], [2.769772, 5.523995, 37.447491], [2.745536, 5.579536, 44.861077], [5.52025, 2.761378, 29.992285], [5.516228, 2.761995, 37.447491], [5.538695, 2.801608, 44.860284]]}}, "run_times": ["r²SCAN relaxation of a strained layer in the DFT code, 4 runs (20 atoms): 21 to 45 s each on 16 vCPUs (AMD EPYC).", "r²SCAN bands and permittivity of a strained layer in the DFT code, 2 runs (20 atoms): 143 to 182 s each on 16 vCPUs (Intel Xeon).", "r²SCAN, HSE06, dielectric-dependent hybrid and spin–orbit levels of a strained layer in the DFT code, 2 runs (20 atoms): 83 to 190 s each on 16 vCPUs (AMD EPYC).", "r²SCAN relaxation of the superlattice (120 atoms): 377 s on 16 vCPUs (Intel Xeon)."]}